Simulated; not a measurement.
{"formula": "Sr3In2As4", "space_group": "C2/c", "property": "spin–orbit splittings at the band edges", "method": {"name": "r²SCAN with spin–orbit coupling", "program": "dft", "known_error": "In our tests on 11 semiconductors with no atom heavier than tellurium, r²SCAN's split-off energies were typically 5% under the measured ones (in Carrier and Wei, arXiv:cond-mat/0403409), while its gaps are usually too narrow, and its spin splittings have had only one test against measurement (Sakano et al., arXiv:1205.3005)."}, "notes": ["The bands, and so the gap, were made self-consistent with spin–orbit coupling, with no atom moved.", "The crystal has an inversion, which with time reversal keeps every level twofold, so no band's spins are split."], "caution": "Some of these results are doubtful; see the notes after them.", "values": {"r²SCAN_gap_without_the_coupling_eV": 1.07, "r²SCAN_gap_with_the_coupling_eV": 1.04, "valence_top_at": "Γ", "conduction_bottom_at": "Γ", "valence_spin_splitting_meV": 0, "valence_spin_splitting_coefficient_α_eV_Å": 0, "conduction_spin_splitting_meV": 0, "conduction_spin_splitting_coefficient_α_eV_Å": 0}, "structure": {"cell": {"a": 13.756, "b": 10.799, "c": 7.013, "beta": 91.74}, "sites": [["Sr", "4e", 0, 0.0987, 0.25], ["Sr", "8f", 0.1221, 0.3731, 0.968], ["In", "8f", 0.2028, 0.1239, 0.592], ["As", "8f", 0.1085, 0.3317, 0.4732], ["As", "8f", 0.1524, 0.0926, 0.9464]], "relaxed_in": "r²SCAN+rVV10", "starting_structure": "a guess, made by putting other elements into another crystal's structure, and relaxing or resizing it with learned potentials"}, "ground_state": {"method": "r²SCAN+rVV10", "program": "dft", "energy_above_hull_meV_per_atom": 22, "magnetic_order": "none"}, "notes_on_the_results": {"notes": ["Without the coupling, the valence edge at Γ has three levels within 477 meV. With it, the second pair of levels there lies 397 meV lower than the first, and the third 628 meV lower. The closest fit to one threefold level has a split-off energy of 294 meV. That doesn't count as a value, since levels so far apart may be unrelated, and fit by chance.", "Without the coupling, the conduction edge isn't a threefold level that lies clear of the other bands, so it gets no split-off energy.", "The remaining notes are on the crystal's structure and ground state.", "The crystal lies 22 meV per atom above another structure of this formula, one built by analogy with a form of Sr₃In₂P₄, in space group Pnnm.", "At its size, the gap in r²SCAN+rVV10 is typically 20 to 40% too narrow, by our tests, and can be under half the real one."]}, "run_times": {"this_property": ["r²SCAN single point (18 atoms, 24 k-points): 14 s on 4 vCPUs (AMD EPYC).", "r²SCAN single point (18 atoms, 90 k-points): 14 s on 16 vCPUs (AMD EPYC).", "r²SCAN single point with band energies (18 atoms, 24 k-points, bands at 50 k-points): 15 s on 16 vCPUs (AMD EPYC).", "r²SCAN single point with band energies (18 atoms, 24 k-points, bands at 5 k-points): 11 s on 4 vCPUs (Intel Xeon).", "r²SCAN+SOC single point with band energies (18 atoms, 24 k-points, with a search for the band edges over many further k-points): 26 s on 16 vCPUs (AMD EPYC).", "Together these used 16 vCPU-minutes."]}}